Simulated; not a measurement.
{"formula": "Cu3Ag7", "space_group": "Cm", "property": "relaxed structure and formation energy", "method": {"name": "r²SCAN", "program": "dft", "known_error": "On alloys and other crystals with few anions or none in our tests, it missed measured formation enthalpies by 0.05 eV per atom and volumes by 1.5% on average. Its competing phases and elements may have used any of our builds. Put on one zero, their energies agreed within 0.13 meV per atom in nine of ten, but about one magnetic run in fifty ended in another state."}, "notes": ["A learned potential took the relaxation's first steps, and DFT finished it. No distortion of lower symmetry was looked for, except any that an order of spins or orbitals brings, so the crystal may be unstable against one.", "The hull is built from a list of measured and predicted phases of these elements, in the same method. Most of those were relaxed by a learned potential and then loosely by DFT, which in a few left the potential's cell as it was.", "In our tests the cohesive energies of 22 transition metals missed by 0.4 eV per atom on average, and a compound carries its elements' errors in proportion.", "The states at the Fermi level are averaged over about 0.1 eV.", "A label such as Cu1 counts that element's sites, in the structure's order.", "The formation energy is relative to fcc Cu and fcc Ag."], "caution": "Some of these results are doubtful; see the notes after them.", "values": {"formation_energy_eV_per_atom": 0.063, "energy_above_hull_meV_per_atom": 63, "cohesive_energy_eV_per_atom": 3.11, "band_gap_eV": 0.0, "states_at_fermi_level_per_eV_per_atom": 0.26, "unenhanced_sommerfeld_coefficient_mJ_per_K2_per_mol_of_atoms": 0.62, "density_g_per_cm3": 10.09, "volume_Å3_per_atom": 15.57, "magnetic_order": "none", "dimensions_of_bonding": 3, "is_polar": true, "nearest_neighbours_Å": {"Cu–Cu": 2.51, "Cu–Ag": 2.63, "Ag–Ag": 2.83}, "neighbours": {"Cu1 and Cu2": "5 Cu (3 at 2.51 to 2.53 and 2 at 2.86 Å) and 6 Ag at 2.63 to 2.73 Å", "Cu3": "6 Cu (4 at 2.51 and 2 at 2.86 Å) and 6 Ag at 2.74 to 2.90 Å [cuboctahedron]", "Ag1 and Ag2": "12 Ag at 2.83 to 2.99 Å [cuboctahedron]", "Ag3": "6 Cu at 2.63 to 2.90 Å and 7 Ag (2 at 2.85, 4 at 2.86 and 1 at 3.18 Å)", "Ag4": "4 Cu at 2.73 Å and 9 Ag at 2.86 to 3.18 Å", "Ag5": "4 Cu (2 at 2.66 and 2 at 2.67 Å) and 8 Ag at 2.86 to 2.90 Å [cuboctahedron]", "Ag6 and Ag7": "2 Cu at 2.74 to 2.75 Å and 10 Ag at 2.83 to 2.94 Å [cuboctahedron]"}, "lowest_mixture_of_other_formulas": [{"formula": "Ag", "share_of_atoms": 0.7}, {"formula": "Cu", "share_of_atoms": 0.3}], "energy_above_that_mixture_meV_per_atom": 63}, "structure": {"cell": {"a": 19.117, "b": 2.855, "c": 5.77, "beta": 98.7}, "sites": [["Cu", "2a", 0, 0, 0], ["Cu", "2a", -0.0001, 0, 0.5615], ["Cu", "2a", 0.4138, 0, 0.7383], ["Ag", "2a", 0.2037, 0, 0.6277], ["Ag", "2a", 0.2052, 0, 0.1372], ["Ag", "2a", 0.4201, 0, 0.24], ["Ag", "2a", 0.5884, 0, 0.3248], ["Ag", "2a", 0.5985, 0, 0.8308], ["Ag", "2a", 0.8142, 0, 0.9328], ["Ag", "2a", 0.8154, 0, 0.4434]], "relaxed_in": "r²SCAN", "before_relaxation": {"source": "a calculated one from the Open Quantum Materials Database", "space_group": "Cm", "cell": {"a": 19.408, "b": 2.881, "c": 5.852, "beta": 98.77}, "sites": [["Cu", "2a", 0, 0, 0], ["Cu", "2a", 0.0002, 0, 0.5599], ["Cu", "2a", 0.4135, 0, 0.7368], ["Ag", "2a", 0.2035, 0, 0.6271], ["Ag", "2a", 0.2053, 0, 0.136], ["Ag", "2a", 0.4199, 0, 0.2392], ["Ag", "2a", 0.5889, 0, 0.324], ["Ag", "2a", 0.5985, 0, 0.8303], ["Ag", "2a", 0.8141, 0, 0.9321], ["Ag", "2a", 0.815, 0, 0.442]]}}, "notes_on_the_results": {"notes": ["Another structure of this formula, one from OQMD in space group P4/mmm, lies 28 meV per atom below the crystal. That structure has a formation energy of 0.036 eV per atom and 15.5 Å³ per atom, and is listed with 10 atoms in its primitive cell. On its own mesh of k-points, that structure's gap is zero in r²SCAN.", "No lower state came from starting with parallel spins."]}, "run_times": {"relaxation_and_ground_state": ["The learned potential PET-MAD, first guess at the structure, which DFT may not use (10 atoms): 11 s on 4 vCPUs (AMD EPYC).", "r²SCAN single point, 2 runs (10 atoms): 16 s (225 k-points, light settings) and 23 s (60 k-points, spin-polarised) on 4 vCPUs (AMD EPYC).", "r²SCAN single point, 3 runs (10 atoms): from 11 s (225 k-points, spin-polarised, light settings) to 33 s (648 k-points) on 16 vCPUs (Intel Xeon), summing to 63 s.", "r²SCAN relaxation, 2 runs (10 atoms): 35 s (315 k-points, 5 steps) and 53 s (648 k-points, 4 steps) on 16 vCPUs (Intel Xeon).", "r²SCAN single point with band energies (10 atoms, 320 k-points, bands at 431 k-points): 38 s on 16 vCPUs (Intel Xeon).", "Together these used 54 vCPU-minutes."]}}